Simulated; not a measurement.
{"formula": "GeCl4", "space_group": "P2_1/c", "property": "Bader charges", "method": {"name": "r²SCAN+rVV10, with Bader's analysis of the density", "program": "our DFT code", "known_error": "In our tests on over 100 crystals, our DFT code's and VASP's mean charges of an element differed by 0.01 e in the median, and by about 0.3 e at most, in perchlorates, where our DFT code's match a calculation with all the electrons."}, "notes": ["A Bader charge is not an oxidation state: in a salt it's usually smaller, and in an alloy it also counts how the atoms share the space.", "Our own script averages the atoms' charges, and gives any maximum of the density on a bond between two like atoms of a non-metal or metalloid to those atoms.", "The remaining notes are on the crystal's structure and ground state.", "In a crystal of molecules, the gap in r²SCAN+rVV10 was typically 35 to 45% narrower than by G₀W₀ in our tests."], "structure": {"cell": {"a": 9.487, "b": 6.345, "c": 9.565, "beta": 102.28}, "sites": [["Ge", "4e", 0.2481, 0.0764, 0.3646], ["Cl", "4e", 0.0683, 0.0729, 0.1902], ["Cl", "4e", 0.1942, 0.5811, 0.0409], ["Cl", "4e", 0.3087, 0.1089, 0.9214], ["Cl", "4e", 0.4231, 0.5807, 0.8047]], "relaxed_in": "r²SCAN+rVV10", "starting_structure": "a measured one from the Crystallography Open Database"}, "values": {"mean_charges_e": {"Ge": 1.96, "Cl": -0.49}, "mean_basin_volumes_Å3": {"Ge": 10.6, "Cl": 32.4}}, "ground_state": {"method": "r²SCAN+rVV10", "program": "our DFT code", "energy_above_hull_meV_per_atom": 0, "magnetic_order": "none"}, "notes_on_the_results": {"notes": ["The remaining notes are on the crystal's structure and ground state.", "Its volume ends 5% smaller than in the measured structure from which it began. The calculation leaves out thermal and zero-point expansion."]}, "run_times": {"this_property": ["Our DFT code, r²SCAN+rVV10 single point with Bader charges (20 atoms, 72 k-points): 17 s on 16 vCPUs (AMD EPYC)."]}}